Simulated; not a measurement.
{"material": "amorphous SiO₂/largely crystalline HfO₂ with an oxide layer of 50% Nd and 50% U, at 3.6×10¹⁴ cations/cm²", "family": "thinner and thicker dipole layers between amorphous silica and largely crystalline hafnia", "design": {"dopant": "U", "codopant": "Nd", "share": 50, "cations": 4}, "added_cations_1e14_per_cm2": {"Nd": 1.81, "U": 1.81}, "method": "Learned potentials made this structure. NEP89 quenched the two films, and PET-MAD relaxed them, and then, with every mass set to 25 u, melted the middle of the stack at 5000 K, held it at 3200 K for 4.5 ps, cooled it to 1400 K in 9 ps and then to 100 K, and relaxed it. r²SCAN in our DFT code at 500 eV (PAW, Γ point, dipole correction) then relaxed it for up to 12 steps, towards 0.12 eV/Å. Atoms tagged 0 stayed where the potentials put them, and those tagged 2 moved as one body. The undoped stacks' and crystalline oxides' values were calculated beforehand in our DFT code, with the same PAW files. A threshold shift is the vacuum step of a blank, which is the same stack with a layer of HfO₂, less this stack's. The learned potential is poor for open 4f shells, so it melted La in place of Nd, and only the DFT relaxation tells the two apart. There Nd is trivalent, with its 4f electrons held in the core, so their levels are left out of the gap. The blank's layer has as many cations as this one. What HSE06 adds to the blank is taken from a blank with eight. No cell was tested for whether bonds still join the silica to the hafnia.", "check_against_measurements": "At this dose the method failed its check. With La, Al and Y, mean shifts from the blank were 0.165 V off, where predicting no shift gives 0.166, though the three came out in the measured order. From the stack with no layer, which wasn't the check's zero, they were 0.05 V off. The measured values were interpolated or scaled from other doses, and the other elements and quantities are unchecked at this one. No measured shift was compared for Nd. No measured shift was compared for U.", "limits": "There is no silicon channel, gate metal or fixed charge, and the layer was put at the interface by hand. The potentials have no explicit long-range electrostatics. PET-MAD's energies favour large dipoles more than r²SCAN's do, so it probably exaggerates differences between layers. The slab's free faces can set its gap. The melt's height is fixed by an assumed volume for each oxide, which the added thickness mostly repeats.", "note": "This is one small glass. Its step scatters from glass to glass by 0.6 to 1.2 V, depending on the layer, so only the mean of many is a prediction. A state's shares are as our DFT code divides it among the atoms, and another division would give other shares.", "caution": "Some of these results are doubtful; see the notes after them.", "zero_of_the_shifts": "The blank only adds HfO₂ to HfO₂, which should shift nothing, yet its vacuum step lies 0.21 ± 0.05 V from that of the stack with no layer, for an unknown cause. So the zero of these shifts is unsure by about that much, and those from the blank were mostly more negative than the measured ones.", "threshold_shift_of_all_cells_V": {"mean": -0.228, "standard_error": 0.063, "cells": 125, "mean_from_the_stack_with_no_layer": -0.016}, "r2SCAN": {"vacuum_step_hafnia_less_silica_eV": -1.49, "slab_gap_eV": 1.955, "highest_filled_state_shares": {"Si": 0.01, "O": 0.94, "Hf": 0.02, "U": 0.02, "Nd": 0.01}, "lowest_empty_state_shares": {"Si": 0.0, "O": 0.1, "Hf": 0.0, "U": 0.9, "Nd": 0.0}, "threshold_shift_V": 0.258, "largest_force_left_eV_per_angstrom": 0.099, "dopants": {"Nd": {"effective_coordination_number": 5.4, "oxygen_bond_angstrom": 2.364, "share_of_its_oxygens_on_Si": 0.15, "share_of_its_oxygens_on_Hf": 0.69}, "U": {"effective_coordination_number": 3.31, "oxygen_bond_angstrom": 1.934, "share_of_its_oxygens_on_Si": 0.12, "share_of_its_oxygens_on_Hf": 0.5}}, "Si_O_Si_bridges": 44, "oxygens_on_one_Si": 8, "O_O_bonds": 0}, "structure_from_the_learned_potentials": {"cell_angstrom": [10.5, 10.5, 29.0], "elements": "Si Si O O Si O Si O Si Si O O O O O O Si O O Si O O Si O O O O O Si O O O O Si O O Si Si O O Si O Si Si O O Si Si O O O O O O Si O O O O O O O Si O O Si O Si Si O O Si O O O Hf Hf O Hf Hf O Hf Hf O O O O O O Hf O O O O O O O O O Hf Hf O O O Hf Hf O O O Hf O O O O Hf O Hf O O Hf Hf O Hf Hf Hf Hf O O O O O Hf O Hf O O O O O Hf O O O Hf U O O O O O U O O Nd O O Nd", "tags": "1010111100011110001000011011000000011001111000111010100111000110000100011122122211121221221112212221211211121222212111221211212111222211212111221111111111111", "positions_angstrom": [[10.465, 2.895, 12.057], [3.743, 7.962, 6.461], [9.271, 7.18, 13.527], [6.683, 7.696, 8.356], [8.412, 6.926, 12.208], [1.184, 7.716, 9.819], [6.004, 8.424, 11.374], [2.701, 5.6, 9.496], [7.82, 4.75, 7.514], [2.595, 2.684, 7.79], [5.491, 1.182, 6.627], [2.344, 10.125, 11.457], [6.203, 1.266, 16.99], [9.493, 1.702, 15.822], [6.367, 9.61, 10.324], [7.615, 5.301, 9.032], [2.109, 6.927, 8.77], [10.08, 1.79, 8.626], [5.944, 6.97, 10.652], [6.416, 6.373, 9.24], [4.412, 10.348, 8.589], [3.906, 3.559, 8.109], [4.159, 0.345, 7.053], [7.172, 8.011, 12.457], [4.683, 8.924, 12.19], [9.396, 4.462, 7.35], [3.671, 0.496, 13.6], [4.603, 0.813, 11.079], [6.806, 7.455, 6.744], [1.114, 6.364, 7.638], [6.284, 1.548, 9.124], [2.072, 2.208, 9.226], [2.573, 7.153, 5.609], [4.028, 4.717, 9.23], [5.128, 5.672, 8.577], [0.245, 3.649, 10.598], [10.144, 8.248, 9.922], [6.64, 1.864, 7.558], [7.368, 5.939, 6.488], [5.039, 5.769, 13.008], [0.802, 10.13, 11.99], [7.959, 5.377, 12.375], [10.378, 8.217, 14.038], [9.496, 8.738, 6.816], [3.752, 9.564, 6.161], [1.523, 3.654, 7.117], [3.788, 10.365, 12.134], [0.579, 2.254, 9.799], [4.718, 4.311, 10.599], [0.493, 5.216, 5.421], [8.856, 2.897, 12.241], [6.892, 3.44, 7.281], [0.724, 3.264, 13.402], [9.544, 8.254, 8.377], [1.056, 6.641, 6.046], [9.154, 7.261, 10.804], [10.277, 9.662, 10.714], [0.425, 1.439, 11.258], [3.296, 7.754, 8.025], [2.926, 1.389, 6.9], [8.011, 1.134, 7.161], [9.626, 9.45, 14.933], [4.843, 4.343, 12.208], [10.473, 7.84, 5.864], [5.292, 7.533, 6.128], [9.605, 1.288, 7.132], [10.063, 10.273, 6.751], [5.424, 0.341, 9.778], [0.107, 3.94, 6.413], [7.954, 8.522, 6.274], [10.096, 2.412, 6.024], [7.686, 3.832, 12.866], [7.764, 3.458, 14.455], [8.893, 8.928, 18.629], [1.884, 3.973, 21.762], [8.604, 0.472, 23.144], [0.689, 0.414, 15.419], [4.602, 7.478, 21.569], [3.357, 0.474, 23.154], [6.018, 2.224, 22.043], [0.232, 10.442, 17.527], [2.17, 9.569, 18.214], [6.355, 3.124, 16.053], [9.855, 3.976, 21.558], [7.972, 0.918, 19.091], [9.854, 0.475, 21.562], [4.653, 2.228, 23.52], [6.095, 5.281, 15.496], [4.603, 0.478, 21.566], [0.771, 5.724, 22.044], [5.732, 7.165, 17.588], [0.458, 7.537, 17.821], [5.615, 2.261, 19.888], [9.852, 7.476, 21.559], [1.883, 7.476, 21.764], [3.089, 7.824, 18.541], [9.901, 2.227, 23.518], [7.461, 9.225, 23.568], [7.461, 5.72, 23.573], [9.524, 8.405, 16.722], [6.018, 9.224, 22.046], [4.64, 2.501, 15.234], [8.144, 4.002, 16.891], [2.211, 2.225, 23.579], [9.871, 7.339, 19.512], [9.784, 0.326, 19.341], [3.933, 0.009, 18.256], [2.212, 9.225, 23.578], [0.744, 9.312, 19.895], [3.356, 7.474, 23.156], [7.133, 0.474, 21.752], [4.603, 3.982, 21.568], [1.883, 0.474, 21.766], [5.941, 9.246, 19.828], [0.77, 2.224, 22.047], [2.883, 4.075, 18.882], [0.957, 3.922, 19.222], [5.571, 5.765, 19.897], [9.902, 9.221, 23.518], [8.607, 7.471, 23.145], [2.849, 3.048, 14.388], [7.46, 2.222, 23.567], [6.024, 0.608, 18.896], [4.921, 7.624, 19.288], [0.77, 9.224, 22.047], [7.239, 5.766, 17.537], [7.133, 3.974, 21.753], [10.194, 5.203, 15.106], [8.162, 7.081, 16.336], [2.786, 4.724, 15.236], [7.13, 7.472, 21.76], [3.356, 3.974, 23.155], [9.902, 5.722, 23.515], [8.606, 3.972, 23.143], [0.453, 4.192, 17.417], [0.495, 2.038, 19.789], [4.653, 5.725, 23.53], [0.604, 7.611, 15.336], [2.21, 5.725, 23.575], [4.738, 3.994, 19.423], [3.903, 7.534, 15.322], [0.671, 5.765, 19.948], [4.655, 9.227, 23.524], [6.016, 5.722, 22.051], [9.891, 3.528, 15.589], [2.252, 9.799, 16.2], [1.544, 2.142, 15.689], [5.716, 4.133, 17.714], [0.67, 0.453, 13.429], [0.747, 8.625, 12.774], [5.675, 7.04, 14.678], [3.527, 3.565, 12.642], [8.411, 6.141, 19.061], [2.14, 6.318, 16.52], [6.141, 8.883, 14.945], [6.198, 3.448, 12.434], [4.492, 10.49, 15.678]]}, "structure_after_r2SCAN": {"cell_angstrom": [10.5, 10.5, 29.0], "elements": "Si Si O O Si O Si O Si Si O O O O O O Si O O Si O O Si O O O O O Si O O O O Si O O Si Si O O Si O Si Si O O Si Si O O O O O O Si O O O O O O O Si O O Si O Si Si O O Si O O O Hf Hf O Hf Hf O Hf Hf O O O O O O Hf O O O O O O O O O Hf Hf O O O Hf Hf O O O Hf O O O O Hf O Hf O O Hf Hf O Hf Hf Hf Hf O O O O O Hf O Hf O O O O O Hf O O O Hf U O O O O O U O O Nd O O Nd", "tags": "1010111100011110001000011011000000011001111000111010100111000110000100011122122211121221221112212221211211121222212111221211212111222211212111221111111111111", "positions_angstrom": [[10.399, 2.758, 12.016], [3.743, 7.962, 6.461], [9.307, 6.874, 13.425], [6.683, 7.696, 8.356], [8.351, 6.766, 12.149], [1.159, 7.678, 9.826], [6.022, 8.404, 11.409], [2.704, 5.6, 9.491], [7.82, 4.75, 7.514], [2.595, 2.684, 7.79], [5.491, 1.182, 6.627], [2.3, 9.988, 11.431], [6.15, 0.853, 16.922], [9.459, 1.396, 15.786], [6.371, 9.61, 10.362], [7.615, 5.301, 9.032], [2.109, 6.927, 8.77], [10.08, 1.79, 8.626], [5.945, 6.962, 10.658], [6.416, 6.373, 9.24], [4.412, 10.348, 8.589], [3.906, 3.559, 8.109], [4.159, 0.345, 7.053], [7.201, 7.935, 12.471], [4.676, 8.903, 12.182], [9.396, 4.462, 7.35], [3.538, 0.432, 13.56], [4.543, 0.779, 11.065], [6.806, 7.455, 6.744], [1.114, 6.364, 7.638], [6.284, 1.548, 9.124], [2.072, 2.208, 9.226], [2.573, 7.153, 5.609], [4.028, 4.717, 9.23], [5.128, 5.672, 8.577], [0.242, 3.604, 10.625], [10.099, 8.147, 9.918], [6.64, 1.864, 7.558], [7.368, 5.939, 6.488], [5.043, 5.638, 13.089], [0.771, 9.913, 11.994], [7.838, 5.231, 12.327], [10.366, 7.931, 13.973], [9.496, 8.738, 6.816], [3.752, 9.564, 6.161], [1.523, 3.654, 7.117], [3.74, 10.293, 12.093], [0.584, 2.227, 9.8], [4.7, 4.315, 10.616], [0.493, 5.216, 5.421], [8.785, 2.768, 12.125], [6.892, 3.44, 7.281], [0.632, 3.046, 13.404], [9.544, 8.254, 8.377], [1.056, 6.641, 6.046], [9.094, 7.124, 10.745], [10.188, 9.522, 10.787], [0.41, 1.353, 11.207], [3.296, 7.754, 8.025], [2.926, 1.389, 6.9], [8.011, 1.134, 7.161], [9.536, 9.106, 14.872], [4.799, 4.254, 12.226], [10.473, 7.84, 5.864], [5.292, 7.533, 6.128], [9.605, 1.288, 7.132], [10.063, 10.273, 6.751], [5.425, 0.331, 9.784], [0.107, 3.94, 6.413], [7.954, 8.522, 6.274], [10.096, 2.412, 6.024], [7.628, 3.67, 12.814], [7.778, 3.229, 14.39], [8.846, 8.491, 18.586], [1.831, 3.529, 21.691], [8.551, 0.028, 23.073], [0.611, 0.072, 15.371], [4.549, 7.033, 21.498], [3.304, 0.03, 23.083], [5.965, 1.779, 21.972], [0.151, 9.994, 17.436], [2.124, 9.096, 18.087], [6.381, 2.73, 15.991], [9.802, 3.532, 21.487], [7.941, 0.474, 19.012], [9.8, 0.03, 21.491], [4.6, 1.783, 23.449], [6.057, 4.896, 15.509], [4.55, 0.033, 21.495], [0.718, 5.28, 21.973], [5.689, 6.739, 17.502], [0.405, 7.13, 17.732], [5.593, 1.798, 19.818], [9.799, 7.031, 21.488], [1.83, 7.032, 21.693], [3.031, 7.338, 18.399], [9.848, 1.782, 23.447], [7.408, 8.781, 23.497], [7.407, 5.276, 23.502], [9.466, 8.042, 16.661], [5.965, 8.78, 21.975], [4.658, 2.178, 15.185], [8.177, 3.662, 16.838], [2.157, 1.78, 23.508], [9.878, 6.917, 19.442], [9.755, -0.101, 19.276], [3.902, -0.478, 18.162], [2.158, 8.78, 23.507], [0.716, 8.867, 19.811], [3.302, 7.03, 23.085], [7.08, 0.03, 21.681], [4.55, 3.537, 21.497], [1.83, 0.03, 21.695], [5.884, 8.79, 19.752], [0.717, 1.779, 21.976], [2.895, 3.594, 18.857], [0.975, 3.486, 19.192], [5.554, 5.342, 19.802], [9.849, 8.776, 23.447], [8.554, 7.026, 23.074], [2.837, 2.65, 14.271], [7.406, 1.777, 23.496], [6.002, 0.152, 18.82], [4.844, 7.187, 19.204], [0.716, 8.779, 21.976], [7.234, 5.335, 17.553], [7.08, 3.53, 21.682], [10.244, 4.938, 15.2], [8.03, 6.737, 16.277], [2.707, 4.207, 15.303], [7.076, 7.028, 21.689], [3.302, 3.53, 23.084], [9.849, 5.277, 23.444], [8.553, 3.527, 23.072], [0.484, 3.809, 17.391], [0.452, 1.604, 19.716], [4.6, 5.28, 23.459], [0.585, 7.337, 15.276], [2.157, 5.28, 23.504], [4.745, 3.543, 19.366], [3.853, 6.976, 15.408], [0.658, 5.333, 19.884], [4.602, 8.782, 23.453], [5.963, 5.277, 21.98], [9.935, 3.215, 15.552], [2.225, 9.473, 16.106], [1.524, 1.755, 15.616], [5.767, 3.695, 17.677], [0.534, 0.251, 13.385], [0.793, 8.408, 12.777], [5.698, 6.713, 14.901], [3.472, 3.47, 12.627], [8.413, 5.709, 19.04], [1.998, 5.911, 16.388], [5.859, 8.619, 14.991], [6.119, 3.296, 12.441], [4.377, 10.306, 15.652]]}, "notes_on_the_results": {"known_limit": "Where our DFT code holds a lanthanide's 4f shell in the core, it uses pslibrary's PAW files with an added f projector. That projector was set by agreement with VASP, so a repeat in VASP isn't wholly independent. "}, "run_times": ["melt and quench of 2 cells with the learned potential PET-MAD, 64 runs (157 atoms): 1,991 to 5,179 s each on 4 vCPUs (AMD EPYC, Intel Xeon).", "r²SCAN relaxation in our DFT code, 126 runs (157 atoms): 367 to 2,082 s each on 16 vCPUs (AMD EPYC, Intel Xeon).", "HSE06 single point in our DFT code, 4 runs (157 atoms): 545 to 947 s each on 16 vCPUs (AMD EPYC)."]}